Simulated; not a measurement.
{"series": "Loss of Me from MMe2(CF3) as a radical, in the gas", "what_changes": "the central atom, M", "about": "These values are gathered from the members' own records, and the series may have further members that aren't given here. A pair of members is compared in the methods that have both. The methods disagree on it if two put it in opposite orders, each by more than any stated margin, and it's otherwise too close to tell if one is within that margin. Signs are counted likewise. A percentage is null where the mean size is within the margin. Agreement between methods doesn't show that they're right.", "quantities": [{"quantity": "the reaction's enthalpy at 298 K, in kJ/mol", "methods_and_checks": ["Single points, in Gaussian bases, on PBE0-D3(BJ) structures, with shared vibrational and spin–orbit terms. CCSD(T) is in a triple-zeta basis, with MP2's correction to quadruple zeta. A member may never have been made. The check that follows covers only the members that are marked as within it. On 36 measured main-group bond enthalpies (nearly all to H, halogens or alkyls, and none of them to Ga or In), ωB97M-V is off by a mean of 10 kJ/mol (3.1%), and passes the marks that were set beforehand."], "members": [{"member": "BMe2(CF3)", "ωB97M-V": 461.0, "PBE0-D3(BJ)": 441.3, "r²SCAN-D4": 421.0, "ωB97M(2)": 457.7, "CCSD(T)": 448.9}, {"member": "AlMe2(CF3)", "ωB97M-V": 359.6, "PBE0-D3(BJ)": 336.0, "r²SCAN-D4": 323.3, "ωB97M(2)": 355.3, "CCSD(T)": 348.7}, {"member": "GaMe2(CF3)", "ωB97M-V": 322.3, "PBE0-D3(BJ)": 311.9, "r²SCAN-D4": 296.7, "ωB97M(2)": 327.1, "CCSD(T)": 325.0}, {"member": "InMe2(CF3)", "ωB97M-V": 272.0, "PBE0-D3(BJ)": 258.1, "r²SCAN-D4": 239.4, "ωB97M(2)": 273.0, "CCSD(T)": 267.6}], "agreement": {"margin": 4.0, "all methods": {"on_each_member's_sign": {"agree": 4, "disagree": 0}, "on_each_pair's_order": {"agree": 6, "disagree": 0}}, "PBE0-D3(BJ) against ωB97M-V": {"on_each_member's_sign": {"agree": 4, "disagree": 0}, "on_each_pair's_order": {"agree": 6, "disagree": 0}, "mean_difference": -16.9, "mean_absolute_difference_as_percent_of_the_mean_size": 4.8, "mean_absolute_difference_in_changes_between_members_as_percent_of_their_mean_size": 7.5}, "r²SCAN-D4 against ωB97M-V": {"on_each_member's_sign": {"agree": 4, "disagree": 0}, "on_each_pair's_order": {"agree": 6, "disagree": 0}, "mean_difference": -33.6, "mean_absolute_difference_as_percent_of_the_mean_size": 9.5, "mean_absolute_difference_in_changes_between_members_as_percent_of_their_mean_size": 7.8}, "ωB97M(2) against ωB97M-V": {"on_each_member's_sign": {"agree": 4, "disagree": 0}, "on_each_pair's_order": {"agree": 6, "disagree": 0}, "mean_difference": -0.45, "mean_absolute_difference_as_percent_of_the_mean_size": 0.9, "mean_absolute_difference_in_changes_between_members_as_percent_of_their_mean_size": 5.2}, "CCSD(T) against ωB97M-V": {"on_each_member's_sign": {"agree": 4, "disagree": 0}, "on_each_pair's_order": {"agree": 6, "disagree": 0}, "mean_difference": -6.18, "mean_absolute_difference_as_percent_of_the_mean_size": 2.1, "mean_absolute_difference_in_changes_between_members_as_percent_of_their_mean_size": 8.4}}}, {"quantity": "the length of the bond that breaks, in Å", "methods_and_checks": ["Relaxed in PBE0-D3(BJ), in the DFT code. On 33 measured gas-phase bond lengths, PBE0-D3(BJ) is off by a mean of 0.009 Å (0.5%), and passes the marks that were set beforehand."], "members": [{"member": "BMe2(CF3)", "PBE0-D3(BJ)": 1.55}, {"member": "AlMe2(CF3)", "PBE0-D3(BJ)": 1.941}, {"member": "GaMe2(CF3)", "PBE0-D3(BJ)": 1.946}, {"member": "InMe2(CF3)", "PBE0-D3(BJ)": 2.145}]}]}